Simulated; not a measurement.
{"formula": "Gd2W3O12", "space_group": "Pbcn", "property": "electronic permittivity and Born charges", "method": {"name": "HSE06 perturbation theory, with the ions held, on the structure from r²SCAN, in its magnetic order", "program": "dft", "known_error": "In our tests of HSE06 on 15 magnetic insulators, beside four in which it gave no value or didn't finish, the electronic permittivity was typically 6% from the measured one, and no crystal's mean error was much over 10%, except in two compounds of Eu, whose values were 20 and 51% too high."}, "notes": ["The indices and the reflectance, at normal incidence, hold well below the gap and above the vibrations, and the polarisability is by Clausius and Mossotti's relation. A single permittivity is a mean over directions, and the single index and the reflectance follow from the mean electronic permittivity. The principal indices are listed lowest first, and the birefringence is their spread.", "Tensors have x along a and y in the plane of a and b, and a Born tensor is that of the atom at its site's listed position, with a row for each direction of the field. An element's sites are numbered in the structure's order.", "The structure's stability wasn't tested in HSE06.", "The values leave out spin–orbit coupling.", "The remaining notes are on the crystal's structure and ground state.", "In a wide-gap oxide of Ti, V, Nb, Ta, Mo or W, the gap in r²SCAN is typically 0 to 15% below the measured edge of absorption, by our tests.", "r²SCAN can choose the wrong magnetic order, or give one to a crystal that really has none."], "caution": "The crystal's structure or ground state is in some doubt; see the notes after the results.", "structure": {"cell": {"a": 14.23, "b": 10.165, "c": 10.266}, "sites": [["Gd", "8d", 0.1178, 0.2508, 0.0312], ["W", "4c", 0, 0.5254, 0.25], ["W", "8d", 0.1425, 0.1095, 0.3853], ["O", "8d", 0.0342, 0.1807, 0.433], ["O", "8d", 0.0614, 0.3741, 0.8628], ["O", "8d", 0.0816, 0.4241, 0.1661], ["O", "8d", 0.1386, 0.0628, 0.9128], ["O", "8d", 0.1607, 0.1401, 0.2169], ["O", "8d", 0.2351, 0.1801, 0.4778]], "relaxed_in": "r²SCAN", "starting_structure": "a calculated one from the Alexandria database"}, "values": {"electronic_permittivity": 2.59, "refractive_index": 1.61, "principal_refractive_indices": [1.598, 1.611, 1.617], "birefringence": 0.019, "reflectance_below_the_gap": 0.054, "electronic_polarisability_Å3_per_formula_unit": 30.7, "electronic_permittivity_tensor": [[2.55, 0, 0], [0, 2.61, 0], [0, 0, 2.59]], "born_charges_e": [{"site": "Gd", "mean": 4.86, "tensor": [[4.76, -0.13, -0.44], [0.07, 4.94, 0.02], [-0.33, -0.45, 4.88]]}, {"site": "W1", "mean": 4.01, "tensor": [[3.39, 0, 0.17], [0, 4.35, 0], [0.19, 0, 4.29]]}, {"site": "W2", "mean": 4.08, "tensor": [[4.25, 0.17, 0.53], [-0.02, 4.03, -0.27], [0.11, -0.41, 3.95]]}, {"site": "O1", "mean": -1.73, "tensor": [[-3.18, 1.06, 0.66], [1.12, -1.17, -0.25], [0.57, -0.23, -0.83]]}, {"site": "O2", "mean": -1.88, "tensor": [[-1.27, 0.77, -0.89], [0.95, -1.88, 1.49], [-1.15, 1.53, -2.48]]}, {"site": "O3", "mean": -1.73, "tensor": [[-1.42, 0.91, 0.74], [1.09, -2.15, -1.17], [0.86, -1.1, -1.62]]}, {"site": "O4", "mean": -1.86, "tensor": [[-0.7, 0.34, 0.17], [0.19, -3.84, -1.02], [0.11, -1.09, -1.04]]}, {"site": "O5", "mean": -1.79, "tensor": [[-0.74, 0.16, -0.19], [0.06, -0.98, 0.91], [0.01, 0.91, -3.66]]}, {"site": "O6", "mean": -1.95, "tensor": [[-3.38, -1.21, -1.42], [-1.02, -1.12, -0.54], [-1.25, -0.6, -1.33]]}]}, "ground_state": {"method": "r²SCAN", "program": "dft", "energy_above_hull_meV_per_atom": 32, "magnetic_order": "antiferromagnetic", "kind_of_order_is_decided_in_this_method": false}, "notes_on_the_results": {"notes": ["The remaining notes are on the crystal's structure and ground state.", "The crystal lies 32 meV per atom above another structure of this formula, one from the Materials Project in space group C2/c.", "The magnetic order is undecided, since the lowest states are too close to rank with confidence."]}, "run_times": {"this_property": ["HSE06 single point (68 atoms, 2 k-points, spin-polarised): 3.1 min on 16 vCPUs (Intel Xeon).", "HSE06 DFPT permittivity and Born charges with their ground state (68 atoms, 2 k-points, further k-points of its own for the field's response, spin-polarised): 52 min on 32 vCPUs (Intel Xeon).", "Together these used 28 vCPU-hours."]}}